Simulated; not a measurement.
{"title": "Dissociative adsorption, on bare Mo(110): MoO₂Cl₂ dissociates at its bond to O", "sort": "dissociative adsorption", "process": "Steps of this sort occur in chemical vapour and atomic layer deposition. These molecules and this surface are one of many combinations that were calculated for comparison, and need not be a working process.", "equation": "MoO₂Cl₂ → MoOCl₂* + O*", "notation": "A star marks what is bound to the surface.", "surface": "bare Mo(110)", "molecules": ["MoO₂Cl₂, dichlorodioxomolybdenum"], "series": [{"series": "on several surfaces: MoO₂Cl₂ dissociates at its bond to O", "what_changes": "the surface", "here": "bare Mo(110)"}, {"series": "on bare Mo(110): MoO₂Cl₂ dissociates at its bond to L", "what_changes": "which ligand L reacts", "here": "O"}], "method": {"slab": "The slab was cut from the bulk crystal, with 4 atomic layers. The lowest 2 are held at the bulk's places. The cell has r²SCAN+rVV10's own lattice constants. For this record DFT relaxed all but the 32 held atoms of the slab's 64 (Mo₆₄), in a periodic cell of 10.89 by 10.89 Å at 109° (1.12 nm²) that is 25 Å high.", "dft": "Plane-wave PAW DFT in our DFT code, with a cutoff of 540 eV (around which the plane waves fade out), a 3×3 mesh of k-points centred on Γ, Gaussian smearing of 0.2 eV and a dipole correction. Each gas is one molecule in a box, at the same cutoff. Structures were converged on r²SCAN+rVV10's own forces, to 0.03 eV/Å unless a doubt says otherwise, by our optimiser, in which a learned potential only chooses the next point. Each energy is then a single point with a search for lower electronic states, magnetic ones included. The values in rev-vdW-DF2 and RPBE are such single points on r²SCAN+rVV10's structures, and not those methods' own minima or saddles. RPBE has no dispersion term, so can put a state that dispersion binds, as it does a large adsorbed molecule, far too high.", "search": "Paths were searched with the potential PET-MAD (PET-MAD-S 1.6, learned from r²SCAN without spin), with D3(BJ) added. From 6 choices of reacting atoms it relaxed 443 poses with the bonds half made, tried to climb from 57 of them to saddles, and drove the bonds from 30 other starts, and found 26 paths, repeats included. The choices were of these sorts: over one Mo atom; with the molecule's Mo brought to a Mo atom bonded to ten Mo, and its O to a Mo atom bonded to ten Mo; with only the ligand brought to a Mo atom bonded to ten Mo. A second learned potential made 178 further searches for saddles and relaxed 200 poses of the adsorbed gas. The path that is given began as the second potential's proposal. 2 of the lowest paths were then tried in DFT. The record gives one that runs downhill from the gas if there is one, and otherwise the lowest, preferring those without side reactions. Each saddle has a negative curvature in DFT, and was followed down on both sides. A lower path, or another reaction altogether, may exist. Any barrier between the gas and the path's start wasn't searched for in DFT.", "zero_point_terms": "They are harmonic, from the vibrations of 7 atoms at and around the reacting bonds, with all the others held. Each is for r²SCAN+rVV10's own states, and needn't suit a method whose value is between others.", "warnings": "The optimiser's points go through the program's interface for dynamics, which can warn of a trajectory's energy whenever the search jumps to an unrelated structure. A real change of electronic state at a given structure shows against its single point, and is then listed as a doubt."}, "known_errors": ["This sort of step missed our check against measurements. Against 10 barriers from the gas to the dissociation of H₂, CH₄ and NH₃ on elemental metals, derived from experiments, r²SCAN+rVV10 was off by 0.34 eV on average (55% of their mean size), and too low in 9. Of 24 differences over 0.3 eV between those cases, r²SCAN+rVV10 had the right sign in 24, and was off by 0.26 eV (35%) on average. Most of the references are for a rigid face, where ours relaxes. That of H₂ on Ru is on the way in from the gas, where ours is a later saddle. No precursor was checked.", "In 97 random steps of this kind, searched with one potential, a second search with twice the tries found a path more than 0.1 eV lower, or one with no barrier, in 16, where barriers averaged 0.9 eV. Three slower ones hadn't ended, and neither search can find a mechanism that wasn't among its routes.", "On our structures, mostly of non-metals, VASP's single points repeated 133 of r²SCAN+rVV10's barriers to 0.008 eV on average (1% of their mean size), and 159 reaction energies to 0.012 eV (1%). A finer k-mesh moved such values by under 0.01 eV on average (under 1%), and by 0.17 eV at most.", "Energies are electronic ones, extrapolated to no smearing, with no zero-point, thermal or entropy terms and no spin–orbit coupling. They hold for this slab and coverage, and the slab's size wasn't varied for this case."], "doubts": ["Some of these results are doubtful; see the notes after them."], "reacting_bonds": {"site_and_mechanism": "with the molecule's Mo brought to a Mo atom bonded to ten Mo, and its O to a Mo atom bonded to ten Mo", "bonds_to_break": ["Mo65–O66"], "pairs_that_the_search_drew_together": ["Mo65–Mo52", "O66–Mo64"]}, "outcome": "One saddle was found on the path.", "values": [{"quantity": "barrier, with further reactions", "definition": "The energy of the saddle less that of the path's start. It isn't that of the equation as written, since other bonds have changed too (in the path's start, Mo51–Mo65, Mo55–Cl69, Mo56–Mo65, Mo56–Cl69 and Mo60–Cl69 formed, and Mo65–Cl69 parted).", "eV": {"r²SCAN+rVV10": 0.02, "rev-vdW-DF2": 0.02, "RPBE": 0.08}, "agreement": "The slab's 2 methods with dispersion span 0.00 eV.", "zero_point_term_to_add_eV": {"r²SCAN+rVV10": -0.02}}, {"quantity": "saddle's energy from the gas", "definition": "The energy of the saddle less that of the reactants apart. It's negative where the saddle lies below the gas's level.", "eV": {"r²SCAN+rVV10": -4.88, "rev-vdW-DF2": -4.42, "RPBE": -2.55}, "agreement": "The slab's 2 methods with dispersion agree on the sign, and span 0.46 eV, or 9% of r²SCAN+rVV10's value. RPBE, without dispersion, has the same sign as r²SCAN+rVV10.", "zero_point_term_to_add_eV": {"r²SCAN+rVV10": -0.02}}, {"quantity": "reverse barrier, with further reactions", "definition": "The energy of the saddle less that of the path's end. It isn't that of the equation as written, since other bonds have changed too (in the path's end, Mo51–Mo65, Mo53–Mo65, Mo55–Cl69, Mo56–Mo65, Mo56–Cl69 and Mo60–Cl69 formed, and Mo65–Cl69 parted).", "eV": {"r²SCAN+rVV10": 0.61, "rev-vdW-DF2": 0.54, "RPBE": 0.38}, "agreement": "The slab's 2 methods with dispersion span 0.07 eV, or 11% of r²SCAN+rVV10's value.", "zero_point_term_to_add_eV": {"r²SCAN+rVV10": -0.03}}, {"quantity": "reaction energy, with further reactions", "definition": "The energy of the path's end less that of the reactants apart. It's negative where the step releases energy. The product is the minimum in which this path ends, and may not be the lowest. It isn't that of the equation as written, since other bonds have changed too (in the path's end, Mo51–Mo65, Mo53–Mo65, Mo55–Cl69, Mo56–Mo65, Mo56–Cl69 and Mo60–Cl69 formed, and Mo65–Cl69 parted).", "eV": {"r²SCAN+rVV10": -5.49, "rev-vdW-DF2": -4.96, "RPBE": -2.93}, "agreement": "The slab's 2 methods with dispersion agree on the sign, and span 0.53 eV, or 10% of r²SCAN+rVV10's value. RPBE, without dispersion, has the same sign as r²SCAN+rVV10.", "zero_point_term_to_add_eV": {"r²SCAN+rVV10": 0.01}}], "notes": ["In the potential, 5 of the 26 paths that were found reached the product with no saddle.", "No rate is given, since the barrier or the vibrations that were calculated don't support one."], "states": {"about": "All of these are r²SCAN+rVV10's, unless a key names another method. An atom's number is its place in the cell, and a bonded neighbour is any atom within about 1.3 times the sum of the covalent radii, which at a saddle can be a mere contact. Energies count from the surface before the step, with any arriving gas far away. An imaginary wavenumber is from DFT's curvature along a direction that the optimiser's model gave, so its size is a lower limit. Where a molecule has no bound empty level, its LUMO is a state of its box. A d band's centre is taken from 10 eV below the Fermi level to 5 eV above. The dipole is the whole cell's, and is positive where its positive end is on top.", "in_order": [{"state": "the surface before the step", "is": "a minimum", "bonded_neighbours_Å": {"Mo52": "10 Mo at 2.65 to 3.14", "Mo64": "10 Mo at 2.65 to 3.15"}, "bader_charges_e": {"Mo52": -0.07, "Mo64": -0.07}, "work_function_eV": 4.74, "d_band_centres_from_the_fermi_level_eV": {"Mo52": -0.34, "Mo64": -0.34}, "dipole_e_Å": 0.08}, {"state": "the arriving gas", "is": "a molecule of MoO₂Cl₂", "lengths_Å": {"Mo65–O66": 1.68}, "bonded_neighbours_Å": {"Mo65": "O66 1.68, O67 1.68, Cl69 2.25, Cl68 2.25", "O66": "Mo65 1.68"}, "bader_charges_e": {"Mo65": 2.46, "O66": -0.75}, "homo_lumo_gap_eV": {"r²SCAN+rVV10": 4.18}}, {"state": "the path's start", "is": "a minimum", "energy_eV": -4.9, "lengths_Å": {"Mo65–O66": 1.85, "Mo65–Mo52": 2.51, "O66–Mo64": 3.05}, "bonded_neighbours_Å": {"Mo52": "O66 2.03, 11 Mo at 2.51 to 3.21", "Mo64": "10 Mo at 2.63 to 3.18", "Mo65": "O66 1.85, O67 1.86, Mo52 2.51, Mo56 2.58, Mo51 2.91, Cl68 2.53, Cl69 2.74", "O66": "Mo65 1.85, Mo52 2.03"}, "bader_charges_e": {"Mo52": 0.39, "Mo64": 0.0, "Mo65": 1.36, "O66": -0.99, "sum over the atoms from the gas": -1.95}, "work_function_eV": 4.69, "dipole_e_Å": 0.08, "other_bonds_since_the_reactants": "Mo51–Mo65, Mo51–O67, Mo52–O66, Mo53–Cl68, Mo55–Cl69, Mo56–Mo65, Mo56–Cl69 and Mo60–Cl69 formed, and Mo65–Cl69 parted"}, {"state": "the saddle", "is": "a saddle", "energy_eV": -4.88, "lengths_Å": {"Mo65–O66": 2.03, "Mo65–Mo52": 2.4, "O66–Mo64": 2.18}, "imaginary_wavenumber_per_cm": 20, "bonded_neighbours_Å": {"Mo52": "O66 2.04, 11 Mo at 2.40 to 3.17", "Mo64": "O66 2.18, 10 Mo at 2.63 to 3.22", "Mo65": "O67 1.88, O66 2.03, Mo52 2.40, Mo56 2.67, Mo51 2.93, Cl68 2.51, Cl69 2.68", "O66": "Mo65 2.03, Mo52 2.04, Mo64 2.18"}, "bader_charges_e": {"Mo52": 0.33, "Mo64": 0.25, "Mo65": 1.27, "O66": -1.1, "sum over the atoms from the gas": -2.13}, "work_function_eV": 4.67, "dipole_e_Å": 0.09, "other_bonds_since_the_reactants": "Mo51–Mo65, Mo51–O67, Mo52–O66, Mo53–Cl68, Mo55–Cl69, Mo56–Mo65 and Mo56–Cl69 formed"}, {"state": "the path's end", "is": "a minimum", "energy_eV": -5.49, "lengths_Å": {"Mo65–O66": 3.03, "Mo65–Mo52": 2.28, "O66–Mo64": 1.98}, "bonded_neighbours_Å": {"Mo52": "O66 2.12, 11 Mo at 2.28 to 3.20", "Mo64": "O66 1.98, 10 Mo at 2.53 to 3.25", "Mo65": "O67 1.95, Mo52 2.28, Mo56 2.48, Mo51 3.03, Mo53 3.11, Cl68 2.51", "O66": "Mo64 1.98, Mo63 2.02, Mo52 2.12"}, "bader_charges_e": {"Mo52": 0.32, "Mo64": 0.32, "Mo65": 0.76, "O66": -1.12, "sum over the atoms from the gas": -2.69}, "work_function_eV": 4.53, "dipole_e_Å": 0.17, "other_bonds_since_the_reactants": "Mo49–Cl68, Mo51–Mo65, Mo51–O67, Mo52–O66, Mo53–Mo65, Mo53–Cl68, Mo55–Cl69, Mo56–Mo65 and 3 more formed, and Mo65–Cl69 parted"}]}, "structures": {"about": "Positions in Å of the reacting groups and the atoms that hold them, with the vacuum along +z. The slab is periodic in its plane, so two bonded atoms may be printed a cell apart. The minima and saddles are r²SCAN+rVV10's.", "the path's start": "Mo49 3.59 5.18 12.56; Mo51 5.45 -0.01 12.84; Mo52 4.42 2.60 12.61; Mo53 6.38 5.13 12.75; Mo55 8.25 -0.03 12.60; Mo56 7.26 2.59 12.57; Mo60 10.02 2.54 12.60; Mo63 2.72 -0.03 12.55; Mo64 1.75 2.58 12.60; Mo65 5.80 2.23 14.67; O66 4.05 2.81 14.59; O67 5.60 0.38 14.76; Cl68 6.55 4.59 15.21; Cl69 8.49 1.70 14.64", "the saddle": "Mo49 3.60 5.22 12.56; Mo51 5.43 -0.04 12.83; Mo52 4.48 2.58 12.43; Mo53 6.37 5.09 12.75; Mo55 8.22 -0.01 12.64; Mo56 7.23 2.59 12.61; Mo60 10.04 2.54 12.62; Mo63 2.71 -0.04 12.53; Mo64 1.87 2.59 12.75; Mo65 5.46 2.30 14.60; O66 3.49 2.57 14.21; O67 5.29 0.43 14.70; Cl68 5.82 4.71 15.20; Cl69 8.08 1.72 14.78", "the path's end": "Mo49 3.61 5.19 12.66; Mo51 5.56 -0.01 12.98; Mo52 4.41 2.53 12.60; Mo53 6.37 5.06 12.70; Mo55 8.22 -0.03 12.59; Mo56 7.35 2.62 12.67; Mo60 10.04 2.57 12.61; Mo63 2.76 -0.01 12.60; Mo64 1.68 2.63 12.60; Mo65 5.68 2.61 14.49; O66 2.90 1.62 13.79; O67 5.63 0.67 14.73; Cl68 5.08 5.01 14.92; Cl69 8.74 1.54 14.54"}, "notes_on_the_results": {"doubts": ["Off the path, the search met a minimum at -5.58 eV in r²SCAN+rVV10, in which bonds have already changed (Mo51–Mo65, Mo59–O67, Mo63–Mo65, Mo63–O67, Mo64–Mo65 and Mo64–O67 formed, and Mo65–O66 and Mo65–O67 lengthened by over a fifth). So there may be an easier way, and no value counts from it.", "By the path's start, Mo51–Mo65, Mo55–Cl69, Mo56–Mo65, Mo56–Cl69 and Mo60–Cl69 formed, and Mo65–Cl69 parted too. The equation doesn't show that, and the energies include it.", "By the path's end, Mo53–Mo65 formed too. The equation doesn't show that, and the energies include it.", "Another proposed path, which might be lower, came to nothing in DFT. It reacted in another way first."]}, "run_times": ["search for the step's paths with the learned potential PET-MAD and D3(BJ), 2 runs (69 atoms): 2,032 to 2,309 s each on 16 vCPUs (AMD EPYC, Intel Xeon).", "first guesses at the step's saddles with the learned potential PET-MAD and D3(BJ), 2 runs (69 atoms): 230 to 246 s each on 16 vCPUs (AMD EPYC).", "searches for saddles and their ends with a learned potential, and not DFT, 6 runs (69 atoms): 17 to 199 s each on one shared H100.", "turning groups about their bonds, with no energies, 2 runs: 2 to 3 s each on 4 vCPUs (AMD EPYC, Intel Xeon).", "relaxations with a learned potential, and not DFT, 3 runs (69 atoms): 28 to 47 s each on one shared H100.", "checks of the proposed structures with the learned potential PET-MAD and D3(BJ), 3 runs (69 atoms): 22 to 136 s each on 8 vCPUs (AMD EPYC).", "r²SCAN+rVV10 relaxation in our DFT code, with the learned potential PET-MAD choosing the steps, 13 runs (64 to 69 atoms): 118 to 455 s each on 16 vCPUs (AMD EPYC, Intel Xeon).", "r²SCAN+rVV10 single point in our DFT code, with a search for lower electronic states, 16 runs (64 to 69 atoms): 589 to 1,479 s each on 16 vCPUs (AMD EPYC, AMD EPYC 9755, Intel Xeon).", "r²SCAN+rVV10 relaxation of a molecule in our DFT code, with the learned potential PET-MAD choosing the steps (5 atoms): 17 s on 8 vCPUs (AMD EPYC).", "r²SCAN+rVV10 single point of a molecule in our DFT code, with a search for lower electronic states (5 atoms): 25 s on 8 vCPUs (AMD EPYC).", "r²SCAN+rVV10 search for saddles and their ends in our DFT code, with the learned potential PET-MAD choosing the steps, 2 runs (69 atoms): 25,169 to 28,890 s each on 16 vCPUs (AMD EPYC).", "search for the lowest product with the learned potential PET-MAD and D3(BJ) (69 atoms): 469 s on 16 vCPUs (AMD EPYC).", "rev-vdW-DF2 single point of a molecule in our DFT code, with a search for lower electronic states (5 atoms): 18 s on 8 vCPUs (AMD EPYC).", "RPBE single point of a molecule in our DFT code, with a search for lower electronic states (5 atoms): 9 s on 8 vCPUs (AMD EPYC).", "rev-vdW-DF2 single point in our DFT code, with a search for lower electronic states, 3 runs (64 to 69 atoms): 365 to 987 s each on 16 vCPUs (AMD EPYC, Intel Xeon).", "RPBE single point in our DFT code, with a search for lower electronic states, 3 runs (64 to 69 atoms): 371 to 451 s each on 16 vCPUs (AMD EPYC, Intel Xeon).", "r²SCAN+rVV10 force constants by finite differences in our DFT code, 7 runs (64 to 69 atoms): 228 to 2,393 s each on 16 vCPUs (AMD EPYC, Intel Xeon).", "r²SCAN+rVV10 force constants by finite differences in our DFT code (5 atoms): 70 s on 8 vCPUs (AMD EPYC).", "rev-vdW-DF2 single points on 3 structures in our DFT code, with a search for lower electronic states (69 atoms): 1,235 s on 16 vCPUs (AMD EPYC).", "RPBE single points on 3 structures in our DFT code, with a search for lower electronic states (69 atoms): 1,002 s on 16 vCPUs (AMD EPYC)."]}